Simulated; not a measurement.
{"conductor": "MoSi2 (C11b)", "space_group": "I4/mmm (139)", "shape": "a free-standing (101) film with both faces ending in Si that, as cut, lies 0.99 Å above the next layer, of Mo", "atoms_in_the_bare_cut's_repeat": "Mo2Si4", "cover_on_the_upper_face": "H", "nominal_thickness_nm_at_r²SCAN's_lattice": 0.59, "series": ["The (101) films of MoSi2 (C11b) with both faces ending in Si that, as cut, lies 0.99 Å above the next layer, of Mo, with H on the upper face", "Covers on the 0.59 nm (101) film of MoSi2 (C11b) with both faces ending in Si that, as cut, lies 0.99 Å above the next layer, of Mo"], "about": "The ballistic conductance counts the channels that are open along the current, with the atoms at rest. It's the most that this perfect periodic structure could pass, with ideal contacts, and isn't a resistivity: a real line conducts far less once it's longer than a mean free path, and roughness can scatter its surface's states most.", "method": "Plane-wave PAW DFT in VASP, in r²SCAN, PBEsol and RPBE, at 450 eV, with the datasets H, Si and Mo_pv, about 13 Å of vacuum and no dipole correction. The structure is r²SCAN's, and in PBEsol and RPBE it's scaled evenly to that method's own bulk volume, without being relaxed again. The self-consistent run, which gives the work function, has a Gaussian smearing of 0.06 eV, and k-points that span 60 Å or more. In its fixed potential we took the bands and their slopes at 639 k-points in r²SCAN, on a mesh that is 2 times as fine near the Fermi level. Our own script then continued each level linearly across its cell of that mesh, found the chemical potential at 300 K, and averaged the number of open channels over the electrons' energies. The bulk's values are calculated likewise, along the same direction. The nominal thickness is that of a layer that holds the conductor's atoms at the bulk's mean volume for an atom. The adsorption energy is over the bare film and half of a molecule of H2, at 0 K and with no zero-point energy, so a negative one binds. 1 fΩ m² is 10⁻¹⁵ Ω m², and one quantum is 77.5 µS.", "structure_found_by": "It's a flat cut through the crystal. It keeps r²SCAN's bulk lattice along its plane, in the shortest repeat. PBEsol relaxed all its atoms, both as cut and from a shaken start with no symmetry. The shaken one ended no lower, to within 4 meV, so r²SCAN then relaxed the other. Longer repeats and other packings weren't searched, so it needn't be the lowest form, and a real film might reconstruct or break up. One H atom in each repeat was then set on the upper face at 6 places in turn, and the whole film was shaken and relaxed in PBEsol. Those ended up to 0.34 eV apart, and r²SCAN relaxed the lowest, in any symmetry that it nearly had and that cost it no energy. It did the same for the next that was over 0.02 eV higher, and this is the lower of the two. Other coverages, other orders and starts beneath the face weren't tried. The cover has one atom in each repeat of the bare film, or 7.4 per nm². It's perfectly ordered, so it changes the bands but scatters nothing. Its atoms lie 3.2 Å apart, in rows that are 4.2 Å apart and run at 0° to [010] and 69° to [1-1-1]. r²SCAN's relaxation has 0.1 eV of smearing, and k-points that span 40 Å or more. With those it also tried a start with parallel moments and one with mixed signs. No moment of 0.1 μB stayed that lowers the cell by 3 meV, so the final runs start with no spin.", "tests": "Our sums gave free electrons' exact conductance within 1% in one, two and three dimensions, but they can miscount at a node or a small gap, usually upwards, unless the mesh there is very fine. Several metals' bulk conductances are within about 1% of those that a second code, our DFT code, gave by another method, and CoSi's and CuAl2's within 3%. A finer mesh moved most tested bulks' by at most about 1%. In seven films, of Cu, Ru, Mo, NiAl, MoP, CoSi and NbAs, a cutoff of 600 eV, 5 Å more vacuum, denser k-points or a finer mesh for the bands moved r²SCAN's conductance by at most 1.1%, its excess energy by 0.4% and its work function by 0.03 eV (0.7%). ", "lab_check": "The conductance hasn't been checked against measurements. The work functions missed our check, on 24 clean faces of ten elements, in films of 1.5 nm or more, against Derry, Kern and Worth's recommended values (as arXiv:1902.07811 quotes them). On average r²SCAN's were 0.28 eV (5.9%) off, PBEsol's 0.20 eV (4.2%) and RPBE's 0.41 eV (8.7%), mostly too low, where our mark was 5%. Their changes between faces were 38 to 43% off, against a mark of 35%, though about 89% had the right sign.", "results": {"r²SCAN": {"ballistic_conductance_along": {"[010]": {"in_quanta_of_2e2_over_h_per_nm_of_width": 3.18, "per_area_of_the_cross_section_per_fOhm_m2": 0.416, "the_bulk's_per_fOhm_m2": 0.108, "over_the_bulk's": 3.84, "over_the_bare_film's": 0.639, "quanta_with_the_chemical_potential_shifted_by_eV": {"-0.2": 3.07, "-0.1": 3.13, "+0.1": 3.74, "+0.2": 3.19}, "conductivity_over_the_bulk's_if_all_states_had_one_lifetime": 2.65}, "[1-1-1]": {"in_quanta_of_2e2_over_h_per_nm_of_width": 2.81, "per_area_of_the_cross_section_per_fOhm_m2": 0.368, "the_bulk's_per_fOhm_m2": 0.135, "over_the_bulk's": 2.72, "over_the_bare_film's": 0.608, "quanta_with_the_chemical_potential_shifted_by_eV": {"-0.2": 2.16, "-0.1": 2.59, "+0.1": 2.92, "+0.2": 2.64}, "conductivity_over_the_bulk's_if_all_states_had_one_lifetime": 1.48}}, "density_of_states_at_the_chemical_potential_per_eV_and_atom_of_the_conductor": 0.361, "the_bulk's_density_of_states": 0.0679, "mean_of_the_two_faces'_work_functions_eV": 4.74, "adsorption_energy_eV_per_atom": -0.59}, "PBEsol": {"lengths_scaled_by": 0.9975, "ballistic_conductance_along": {"[010]": {"in_quanta_of_2e2_over_h_per_nm_of_width": 3.29, "per_area_of_the_cross_section_per_fOhm_m2": 0.43, "the_bulk's_per_fOhm_m2": 0.118, "over_the_bulk's": 3.66, "over_the_bare_film's": 0.64, "quanta_with_the_chemical_potential_shifted_by_eV": {"-0.2": 3.22, "-0.1": 3.12, "+0.1": 3.75, "+0.2": 3.09}, "conductivity_over_the_bulk's_if_all_states_had_one_lifetime": 2.41}, "[1-1-1]": {"in_quanta_of_2e2_over_h_per_nm_of_width": 2.92, "per_area_of_the_cross_section_per_fOhm_m2": 0.383, "the_bulk's_per_fOhm_m2": 0.156, "over_the_bulk's": 2.46, "over_the_bare_film's": 0.646, "quanta_with_the_chemical_potential_shifted_by_eV": {"-0.2": 2.25, "-0.1": 2.62, "+0.1": 2.93, "+0.2": 2.57}, "conductivity_over_the_bulk's_if_all_states_had_one_lifetime": 1.26}}, "density_of_states_at_the_chemical_potential_per_eV_and_atom_of_the_conductor": 0.418, "the_bulk's_density_of_states": 0.0801, "mean_of_the_two_faces'_work_functions_eV": 4.72, "adsorption_energy_eV_per_atom": -0.66}, "RPBE": {"lengths_scaled_by": 1.0085, "ballistic_conductance_along": {"[010]": {"in_quanta_of_2e2_over_h_per_nm_of_width": 3.14, "per_area_of_the_cross_section_per_fOhm_m2": 0.406, "the_bulk's_per_fOhm_m2": 0.112, "over_the_bulk's": 3.64, "over_the_bare_film's": 0.634, "quanta_with_the_chemical_potential_shifted_by_eV": {"-0.2": 3.2, "-0.1": 3.07, "+0.1": 3.66, "+0.2": 3.07}, "conductivity_over_the_bulk's_if_all_states_had_one_lifetime": 2.46}, "[1-1-1]": {"in_quanta_of_2e2_over_h_per_nm_of_width": 2.79, "per_area_of_the_cross_section_per_fOhm_m2": 0.362, "the_bulk's_per_fOhm_m2": 0.145, "over_the_bulk's": 2.49, "over_the_bare_film's": 0.609, "quanta_with_the_chemical_potential_shifted_by_eV": {"-0.2": 2.23, "-0.1": 2.56, "+0.1": 2.82, "+0.2": 2.52}, "conductivity_over_the_bulk's_if_all_states_had_one_lifetime": 1.33}}, "density_of_states_at_the_chemical_potential_per_eV_and_atom_of_the_conductor": 0.401, "the_bulk's_density_of_states": 0.0802, "mean_of_the_two_faces'_work_functions_eV": 4.59, "adsorption_energy_eV_per_atom": -0.4}}, "agreement_on_the_conductance_per_area": {"[010]": {"range_across_methods_as_percent_of_their_mean": 6, "it_is": "above the bulk's in every method"}, "[1-1-1]": {"range_across_methods_as_percent_of_their_mean": 6, "it_is": "above the bulk's in every method"}}, "inside_the_film": {"about": "In r²SCAN. The shares of the conductance along [010] weigh each state by its projections on the atoms' spheres, which favour d orbitals.", "layers": 6, "spacings_of_the_top_layers_in_the_bulk_and_here_A": [[0.994, 0.77], [0.994, 1.013], [0.976, 0.977]], "the_cover": {"atoms_per_nm2": 7.4, "height_over_the_conductor's_highest_atom_A": 0.86, "bonds_within_1.25_times_its_shortest_A": {"Si": [1.64], "Mo": [1.95]}, "percent_of_the_conductance": 0.2}, "percent_of_the_conductance_by_layer_from_the_top": [["Si", 2.0], ["Mo", 31.7], ["Si", 2.5], ["Si", 2.7], ["Mo", 50.7], ["Si", 10.1]]}, "structure_in_r²SCAN": {"repeat_A": [[3.2033, 0.0, 0.0], [1.6017, 4.2253, 0.0]], "currents'_directions": {"[010]": [1.0, 0.0, 0.0], "[1-1-1]": [0.354, 0.935, 0.0]}, "atoms_A": [["Si", 1.588, 3.129, 7.733], ["Mo", 1.588, 5.576, 8.645], ["Si", 3.19, 3.822, 9.538], ["Si", 3.19, 6.226, 10.515], ["Mo", 1.588, 4.475, 11.528], ["Si", -0.013, 2.725, 12.298], ["H", 3.19, 1.329, 13.158]]}, "run_times": ["r²SCAN relaxation of a bulk crystal, in VASP, 2 runs (3 atoms): 66 to 120 s each on 16 vCPUs (AMD EPYC).", "r²SCAN bands of a bulk crystal, in VASP (3 atoms): 1,870 s on 32 vCPUs (AMD EPYC).", "PBEsol relaxation of a bulk crystal, in VASP, 2 runs (3 atoms): 22 to 82 s each on 16 vCPUs (AMD EPYC).", "PBEsol bands of a bulk crystal, in VASP (3 atoms): 636 s on 32 vCPUs (AMD EPYC).", "RPBE relaxation of a bulk crystal, in VASP, 2 runs (3 atoms): 21 to 88 s each on 16 vCPUs (AMD EPYC).", "RPBE bands of a bulk crystal, in VASP (3 atoms): 575 s on 32 vCPUs (AMD EPYC).", "PBEsol relaxation of a film, in VASP, 10 runs (6 to 7 atoms): 28 to 547 s each on 16 vCPUs (AMD EPYC, Intel Xeon).", "r²SCAN relaxation of a film, in VASP, 3 runs (6 to 7 atoms): 280 to 596 s each on 16 vCPUs (AMD EPYC).", "r²SCAN single point of a film, in VASP, 7 runs (6 to 7 atoms): 106 to 372 s each on 16 vCPUs (AMD EPYC, Intel Xeon).", "r²SCAN bands of a film, in VASP, 2 runs (6 to 7 atoms): 1,161 to 1,989 s each on 16 vCPUs (AMD EPYC, Intel Xeon).", "r²SCAN single point of a bulk crystal, in VASP (3 atoms): 421 s on 16 vCPUs (AMD EPYC).", "PBEsol bands of a film, in VASP, 2 runs (6 to 7 atoms): 835 to 911 s each on 16 vCPUs (AMD EPYC, Intel Xeon).", "PBEsol single point of a bulk crystal, in VASP (3 atoms): 301 s on 16 vCPUs (AMD EPYC).", "RPBE bands of a film, in VASP, 2 runs (6 to 7 atoms): 604 to 991 s each on 16 vCPUs (AMD EPYC).", "RPBE single point of a bulk crystal, in VASP (3 atoms): 312 s on 16 vCPUs (AMD EPYC).", "r²SCAN relaxation of a molecule, in VASP, 2 runs (2 atoms): 26 to 31 s each on 16 vCPUs (AMD EPYC).", "r²SCAN single point of a molecule, in VASP (2 atoms): 12 s on 16 vCPUs (AMD EPYC).", "PBEsol single point of a film, in VASP (6 atoms): 51 s on 16 vCPUs (Intel Xeon).", "PBEsol relaxation of a molecule, in VASP, 2 runs (2 atoms): 6 to 11 s each on 16 vCPUs (AMD EPYC, Intel Xeon).", "PBEsol single point of a molecule, in VASP (2 atoms): 7 s on 16 vCPUs (AMD EPYC).", "RPBE single point of a film, in VASP (6 atoms): 66 s on 16 vCPUs (AMD EPYC).", "RPBE relaxation of a molecule, in VASP, 2 runs (2 atoms): 6 to 25 s each on 16 vCPUs (AMD EPYC).", "RPBE single point of a molecule, in VASP (2 atoms): 8 s on 16 vCPUs (AMD EPYC)."]}